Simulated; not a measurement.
{"formula": "NiAuF6", "space_group": "C2/c", "property": "band gap", "method": {"name": "HSE06, without phonons or spin–orbit coupling, but for the values that name the coupling", "program": "dft", "known_error": "In our tests on 44 magnetic insulators of 3d metals, HSE06 missed the measured gap, mostly an edge of absorption, by 0.7 eV on average, and was usually too wide."}, "notes": ["The least direct gap is taken within one spin.", "That is with the moments along c, and is only an estimate, since a magnet's band edges may be other states in the two methods.", "Coordinates of k are in the reciprocal axes of the conventional cell.", "The remaining notes are on the crystal's structure and ground state.", "r²SCAN+U can choose the wrong magnetic order, or give one to a crystal that really has none."], "structure": {"cell": {"a": 4.992, "b": 8.355, "c": 9.411, "beta": 93.05}, "sites": [["Ni", "4e", 0, 0.3372, 0.25], ["Au", "4a", 0, 0, 0], ["F", "8f", 0.1523, 0.1659, 0.1263], ["F", "8f", 0.1576, 0.4928, 0.1304], ["F", "8f", 0.1626, 0.1664, 0.6223]], "relaxed_in": "r²SCAN+U (U = 2.4 eV on Ni)", "starting_structure": "a calculated one from the Alexandria database"}, "values": {"band_gap_eV": 2.01, "gap_type": "between opposite spins", "valence_top_at": "Γ", "conduction_bottom_at": "zone-boundary point k = (0.5, 0.5, 0)", "least_direct_gap_eV": 2.2, "least_direct_gap_at": "zone-boundary point k = (0, 1, 0)", "band_gap_with_spin_orbit_eV": 1.97, "sizes_of_the_largest_moments_within_atomic_spheres_μB": {"Ni": 1.69, "Au": 0.39, "F": 0.16}}, "ground_state": {"method": "r²SCAN+U", "program": "dft", "energy_above_hull_meV_per_atom": 54, "band_gap_eV": 0.87, "band_gap_with_spin_orbit_eV": 0.83, "magnetic_order": "ferrimagnetic"}, "notes_on_the_results": {"notes": ["The valence top is in the minority spin, and the conduction bottom in the other.", "The gap with spin–orbit coupling is HSE06's, less the 0.04 eV that the coupling takes from the gap in r²SCAN+U on this structure.", "The remaining notes are on the crystal's structure and ground state.", "The crystal's relaxation began in space group P-31c with 16 atoms in the primitive cell, and didn't keep that symmetry."]}, "run_times": {"this_property": ["HSE06 single point with band energies (16 atoms, 45 k-points, bands at 8 k-points, spin-polarised): 38 s on 16 vCPUs (AMD EPYC)."]}}